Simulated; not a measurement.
{"formula": "Th2S5", "space_group": "Pbcn", "property": "Bader charges", "method": {"name": "r²SCAN, with Bader's analysis of the density", "program": "our DFT code", "known_error": "In our tests on over 100 crystals, our DFT code's and VASP's mean charges of an element differed by 0.01 e in the median, and by about 0.3 e at most, in perchlorates, where our DFT code's match a calculation with all the electrons."}, "notes": ["Sites are numbered by element in the order of the structure's list, and are given only where an element's atoms differ by 0.05 e or more.", "A Bader charge is not an oxidation state: in a salt it's usually smaller, and in an alloy it also counts how the atoms share the space.", "Our own script averages the atoms' charges, and gives any maximum of the density on a bond between two like atoms of a non-metal or metalloid to those atoms.", "The values leave out spin–orbit coupling.", "The remaining notes are on the crystal's structure and ground state.", "The gap in r²SCAN is typically 20 to 30% too narrow, by our tests."], "values": {"mean_charges_e": {"Th": 2.38, "S": -0.95}, "charges_of_unlike_sites_e": {"S1": -1.18, "S2": -0.7, "S3": -1.1}, "mean_basin_volumes_Å3": {"Th": 19.5, "S": 22.2}}, "structure": {"cell": {"a": 7.646, "b": 10.226, "c": 7.686}, "sites": [["Th", "8d", 0.2325, 0.1461, 0.0203], ["S", "4c", 0, 0.7517, 0.25], ["S", "8d", 0.0978, 0.3986, 0.1506], ["S", "8d", 0.1381, 0.1082, 0.389]], "relaxed_in": "r²SCAN", "starting_structure": "a calculated one from the Materials Project"}, "ground_state": {"method": "r²SCAN", "program": "our DFT code", "energy_above_hull_meV_per_atom": 0, "magnetic_order": "none"}, "run_times": {"this_property": ["Our DFT code, r²SCAN single point with Bader charges (28 atoms, 72 k-points): 17 s on 16 vCPUs (AMD EPYC)."]}}